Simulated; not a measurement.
{"formula": "FeIr2Ge4", "space_group": "C2/m", "property": "Mössbauer parameters", "of": {"nucleus": "193Ir"}, "method": {"name": "r²SCAN", "program": "dft", "known_error": "These runs use the DFT code's usual PAW data, as the ground state did."}, "notes": ["The hyperfine field rests on the calculated magnetic order, leaves out its orbital and dipolar parts, which can be as large, and isn't given as a value. It has hardly been tested at this nucleus, and may be several times off.", "Spin–orbit coupling is left out, which can move the gradients at and beside Ir. In our tests it moved some heavy elements' by next to nothing, and Bi's in Bi₂Se₃ by over half.", "The gradients are those of the magnetic state, whose order, uneven filling of the orbitals or slight distortion can give a site a gradient or an asymmetry that the structure's symmetry forbids.", "The remaining notes are on the crystal's structure and ground state.", "r²SCAN puts the magnetic metals Cr, Fe and Co too low in energy beside many of their compounds, so one that has been made can seem unstable, most of all where that element is among its competing phases.", "r²SCAN can give a metal moments that are too large, or that the real one lacks, and can choose the wrong order."], "caution": "The crystal's structure or ground state is in some doubt; see the notes after the results.", "structure": {"cell": {"a": 11.752, "b": 3.648, "c": 6.171, "beta": 116.18}, "sites": [["Fe", "2a", 0, 0, 0], ["Ir", "4i", 0.2482, 0, 0.2989], ["Ge", "4i", 0.1569, 0, 0.8386], ["Ge", "4i", 0.4089, 0, 0.7098]], "relaxed_in": "r²SCAN", "starting_structure": "a calculated one from the Alexandria database"}, "values": {"sites": {"Ir": {"isomer_shift_mm_per_s": 0.02, "quadrupole_splitting_mm_per_s": 2.31, "Vzz_1e21_V_per_m2": 14.6, "asymmetry": 0.38, "Vzz_axis": "along b", "contact_hyperfine_field_T": null}}}, "ground_state": {"method": "r²SCAN", "program": "dft", "energy_above_hull_meV_per_atom": 110, "magnetic_order": "antiferromagnetic"}, "notes_on_the_results": {"notes": ["The parameters are for atoms at rest. Velocities are for the γ ray of 73 keV. The splitting has the sign of eQVzz, for the ground level's tabulated quadrupole moment Q of +751 mb (Stone, IAEA, INDC(NDS)-0833, 2021).", "At Ir the calculation gives a contact hyperfine field of size 1.4 T.", "By Löwdin's projections in the DFT code, Ir's d orbitals hold 8.07 electrons, and dxy + dx²−y² − (dxz + dyz)/2 − dz² is −0.07, with z along the axis of Vzz. These counts move charge from anions to cations, so they compare only between sites with like neighbours, and to about 0.03 electron. A positive imbalance makes Vzz more positive, but uneven p orbitals, which aren't counted, often outweigh it.", "The isomer shift is against Ir metal, from the density at the nucleus by a straight line that is fitted to the measured shifts of 7 sites. So few sites make the known error itself unsure, and five of them are complex ions, which we calculated in salts of our own choice.", "The remaining notes are on the crystal's structure and ground state.", "The crystal's relaxation moved far from the starting structure."]}, "run_times": {"this_property": ["r²SCAN single point with electric field gradients (14 atoms, 810 k-points, spin-polarised): 2.3 min on 16 vCPUs (Intel Xeon).", "r²SCAN single point with electric field gradients on a coarser k-mesh as a check (14 atoms, 392 k-points, spin-polarised): 43 s on 16 vCPUs (Intel Xeon).", "r²SCAN single point (14 atoms, 392 k-points, spin-polarised): 2.3 min on 16 vCPUs (Intel Xeon).", "Together these used 85 vCPU-minutes."]}}